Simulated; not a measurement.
{"formula": "NbTe3", "space_group": "Cmcm", "property": "one free layer's structure and bands, and the energy to peel it off the crystal", "method": {"name": "r²SCAN+rVV10", "program": "dft", "known_error": "In our tests its exfoliation energies lay within the wide scatter of measurements for three crystals and 35% under the one measurement for a fourth, and of gapless layers only graphene has been compared, whose work function it put 0.3 eV too low."}, "notes": ["The layer's values leave out spin–orbit coupling.", "The shortest contact between the crystal's layers is Te–Te.", "The layer was relaxed with about 14 Å of vacuum between its images, keeping its symmetry, and wasn't tested for distortions or unstable vibrations. Its cell is converged to about 0.3% by its stress, with any steps made between relaxations in fixed cells.", "The space group and the ground state are the bulk crystal's, as are the sizes of the errors in the later notes, though their warnings about the method hold for the layer too."], "structure": {"free_layer": {"layer_group_in_its_standard_setting": "pmmn", "cell": {"a": 3.66, "b": 8.632, "gamma": 90.0}, "columns": ["element", "x", "y", "height_Å"], "atoms": [["Nb", 0.75, 0.25, -0.108], ["Nb", 0.25, 0.75, 0.108], ["Te", 0.25, 0.25, -2.231], ["Te", 0.75, 0.5628, -1.411], ["Te", 0.75, 0.9372, -1.411], ["Te", 0.25, 0.0628, 1.411], ["Te", 0.25, 0.4372, 1.411], ["Te", 0.75, 0.75, 2.231]], "relaxed_in": "r²SCAN+rVV10"}, "bulk_crystal": {"cell": {"a": 3.638, "b": 13.539, "c": 8.71}, "sites": [["Nb", "4c", 0, 0.238, 0.25], ["Te", "4c", 0, 0.5807, 0.25], ["Te", "8f", 0, 0.1488, 0.5649]], "relaxed_in": "r²SCAN+rVV10", "starting_structure": "a calculated one from the Alexandria database"}}, "values": {"exfoliation_energy_meV_per_Å2": 29.2, "exfoliation_energy_meV_per_atom": 116, "layer_band_gap_eV": 0.0, "layer_states_at_fermi_level_per_eV_per_atom": 0.44, "layer_work_function_eV": 4.96, "layer_magnetic_order": "none", "layer_thickness_between_outermost_nuclei_Å": 4.46, "layer_strain_when_freed_percent": {"least": -0.9, "greatest": 0.6}, "layer_spacing_in_the_crystal_Å": 6.77, "shortest_contact_between_layers_Å": 3.94}, "ground_state": {"method": "r²SCAN+rVV10", "program": "dft", "energy_above_hull_meV_per_atom": 17, "magnetic_order": "none"}, "run_times": {"this_property": ["r²SCAN+rVV10 single point, 11 runs (8 atoms): from 22 s (105 k-points, spin-polarised, cell with vacuum) to 3.8 min (1,050 k-points) on 4 vCPUs, summing to 15 min.", "r²SCAN+rVV10 relaxation in a fixed cell, 2 runs (8 atoms, 105 k-points, cell with vacuum): 27 s (4 steps) and 59 s (6 steps) on 4 vCPUs (Intel Xeon).", "r²SCAN+rVV10 relaxation in a fixed cell, 2 runs (8 atoms, 105 k-points, cell with vacuum, 4 steps): 12 to 32 s each on 16 vCPUs (Intel Xeon).", "r²SCAN+rVV10 single point with band energies (8 atoms, 105 k-points, bands at 110 k-points, cell with vacuum): 20 s on 16 vCPUs (AMD EPYC).", "Together these used 85 vCPU-minutes."]}}